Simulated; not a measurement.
{"formula": "LaCu", "space_group": "Pm-3m", "property": "Bader charges", "method": {"name": "r²SCAN, with Bader's analysis of the density", "program": "our DFT code", "known_error": "In our tests on over 100 crystals, our DFT code's and VASP's mean charges of an element differed by 0.01 e in the median, and by about 0.3 e at most, in perchlorates, where our DFT code's match a calculation with all the electrons."}, "notes": ["A Bader charge is not an oxidation state: in a salt it's usually smaller, and in an alloy it also counts how the atoms share the space.", "Our own script averages the atoms' charges, and gives any maximum of the density on a bond between two like atoms of a non-metal or metalloid to those atoms.", "Electrons between the atoms, as in an electride, count as an atom's unless the density has a maximum there."], "caution": "The crystal's structure or ground state is in some doubt; see the notes after the results.", "values": {"mean_charges_e": {"La": 1.21, "Cu": -1.21}, "mean_basin_volumes_Å3": {"La": 24.1, "Cu": 24.5}}, "structure": {"cell": {"a": 3.649}, "sites": [["La", "1a", 0, 0, 0], ["Cu", "1b", 0.5, 0.5, 0.5]], "relaxed_in": "r²SCAN", "starting_structure": "a calculated one from the Alexandria database"}, "ground_state": {"method": "r²SCAN", "program": "our DFT code", "energy_above_hull_meV_per_atom": 52, "magnetic_order": "none"}, "notes_on_the_results": {"notes": ["The remaining notes are on the crystal's structure and ground state.", "The crystal lies 52 meV per atom above another structure of this formula, one from the Materials Project in space group Pnma."]}, "run_times": {"this_property": ["Our DFT code, r²SCAN single point with Bader charges (2 atoms, 4,394 k-points): 7 s on 4 vCPUs (Intel Xeon)."]}}